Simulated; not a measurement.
{"what": "The least recoil energy that knocks F off a surface, as in sputtering and in the ion step of plasma atomic layer etching", "surface": "aminated monoclinic HfO₂(001), with 3.8 bridging NH₂ and 3.8 bridging OH per nm², then modified (added HF: 6 in the cell, or 5.7 per nm²)", "kick": "It's given to the F atom, along the outward normal.", "series": "Other records change the material, its ending, the modifier, its coverage, the kicked atoms or the angle.", "method": "Born–Oppenheimer molecular dynamics in plane-wave PAW DFT, with r²SCAN in VASP, a cutoff of 400 eV and no dipole correction. It has Γ alone, Gaussian smearing of 0.08 eV, whose free energy it follows, and the PAW files F, H, Hf_pv, N and O.", "search": "The kicked atoms are given one common velocity, and the rest start still, at 0 K. Velocity Verlet moves them on VASP's forces, with no thermostat and a time step that keeps each move under about 0.1 Å. As bonds stretch, the electrons are solved again from spin-polarised starts, and a lower state is taken. A trial near the threshold then goes back to about where that state became the lower. The energy that it still gains is added to the outward motion of the kicked atoms and their ligands. A trial ends once the leading atom has turned back, or has come clear, with whatever it carries, by 2.5 Å more than the covalent radii's sum and at least 4 Å, or by 0.8 Å less once it's over the whole slab and pulled by under 0.2 eV/Å. One that does neither in 1.6 ps or 700 steps, or that nears the slab's next image, counts as not leaving. One that is clear counts as leaving if it has energy to spare. That is its kinetic energy along the normal, less the binding that remains and the numerical drift of the total energy, of which a hot molecule, or one with atoms that weren't kicked, is charged only its rise's share. The binding comes from the slab and the fragment calculated apart, each neutral and as it stands. Kicks are tried until one that takes it off and one that doesn't lie within 6%. That assumes that a stronger kick never does less, which can fail where the atom runs into others or can take them with it. Where that seemed likely, a weaker kick was tried too.", "limits": "This is one site and one direction, and counts only the first flight. What leaves is taken to be neutral, and the electrons stay in their lowest state that was found. Their total spin is free to change, which a real flight may be too quick for, and would then cost more. There are no vibrations, which would spread the threshold, and no spin–orbit coupling, which would lower it for a heavy open-shell atom. It isn't the ion energy at which sputtering begins, since an ion passes on only part of its energy, and that has to be turned outwards.", "check_against_measurements": "Three thresholds in r²SCAN were checked against electron-beam damage. A threshold's largest part is the energy to free an atom, which was checked by 24 elements' cohesive energies, without zero-point or spin–orbit terms. In r²SCAN those are a mean of 0.36 eV (6%) off, and the differences between elements 0.51 eV (25%), of which 94% have the right sign. The three thresholds meet the marks that were set beforehand, and those differences miss theirs, of 20%. Neither check has a surface of this sort, so it's unchecked.", "slab": "Hf₃₂F₆H₃₀N₈O₆₄, over 106 Å². The slab was cut from the bulk crystal, with 4 trilayers, of which the lowest is held. NH₃ was split on it, at places that were sought with the learned potential PET-MAD and ranked in r²SCAN+rVV10. Its back has the same ending, which is held too. The modified layer is the lowest, in r²SCAN+rVV10 in our DFT code, of those that learned potentials proposed after 13,314 trial structures. A plasma leaves a layer that is less ordered, and often thicker. A search found a rearranged form of the unmodified surface that r²SCAN+rVV10 puts 0.52 eV a cell lower, which wasn't used. Its lattice is r²SCAN+rVV10's, from our DFT code. Its free atoms were relaxed in r²SCAN in VASP, to a largest force of 0.03 eV/Å.", "threshold_in_r²SCAN": {"eV": 8.4, "between_eV": [8.167, 8.616], "found": "where the spare energy vanishes, by interpolation", "the_F_leaves_just_above_it_as": "F", "ratio_to_the_frozen_removal_energy": 1.14}, "doubts": ["Some of these results are doubtful; see the notes after them."], "the_kicked_atoms": {"about": "In r²SCAN, before the kick. Bonds are judged by distance, up to 1.25 times the covalent radii's sum, but none is counted between a compound's cations, and only one for an H on a non-metal. Bader's charges scatter by about 0.1 e between like atoms.", "kicked_mass_Da": 19.0, "depth_of_the_F_under_the_highest_atom_Å": 2.32, "bonds_to_the_rest_Å": {"F–Hf": [2.02]}, "Bader_charges_e": {"the_kicked_F": -0.76, "mean_of_the_atoms_that_hold_it": {"Hf": 2.68}}, "the_slab's_gap_on_these_k_points_eV": 4.29}, "frozen_removal_energy": {"about": "The energy to take the kicked atoms far away with every atom frozen, theirs and the slab's, as single points on the r²SCAN structure. The slab and the free atoms are each neutral, and each the lowest that a few starting spins led to. The other methods start from r²SCAN's electronic states, and only rVV10 has long-range dispersion. Nothing relaxes, so it's more than a desorption energy.", "eV": {"r²SCAN": 7.34, "r²SCAN+rVV10": 7.39, "PBEsol": 7.58, "RPBE": 6.88, "HSE06": 7.14}, "the_methods": "agree that it costs energy", "spread_eV": 0.7, "spread_%_of_r²SCAN's": 9.6, "moments_in_r²SCAN_μB": {"free F": 1, "the slab that is left": 1.0}}, "trials_in_r²SCAN": [{"kick_eV": 8.167, "outcome": "F comes clear, but would fall back", "after_fs": 90, "steps_calculated": 67, "highest_rise_Å": 5.81, "kinetic_energy_along_the_normal_eV": 2.52, "binding_that_remains_eV": 2.68, "spare_eV": -0.22, "gained_by_changes_of_spin_state_eV": 0.01, "drift_of_the_total_energy_%_of_the_kick": 0.7}, {"kick_eV": 8.616, "outcome": "F leaves", "after_fs": 80, "steps_calculated": 62, "highest_rise_Å": 5.51, "kinetic_energy_along_the_normal_eV": 3.02, "binding_that_remains_eV": 2.77, "spare_eV": 0.21, "gained_by_changes_of_spin_state_eV": 0.01, "drift_of_the_total_energy_%_of_the_kick": 0.5}, {"kick_eV": 9.191, "outcome": "F leaves", "after_fs": 76, "steps_calculated": 62, "highest_rise_Å": 5.55, "kinetic_energy_along_the_normal_eV": 3.59, "binding_that_remains_eV": 2.77, "spare_eV": 0.73, "gained_by_changes_of_spin_state_eV": 0.01, "drift_of_the_total_energy_%_of_the_kick": 1.0}, {"kick_eV": 10.58, "outcome": "F leaves", "after_fs": 71, "steps_calculated": 65, "highest_rise_Å": 5.83, "kinetic_energy_along_the_normal_eV": 4.76, "binding_that_remains_eV": 2.71, "spare_eV": 2.02, "gained_by_changes_of_spin_state_eV": 0.01, "drift_of_the_total_energy_%_of_the_kick": 0.3}], "the_slowest_flight_that_left": {"about": "In r²SCAN, after the kick of 8.616 eV. The rise, the kinetic energy and the pull are along the normal, for the centre of mass of the kicked atoms with any ligands that hung on them, less any that have broken away. Their moment is that within the PAW spheres, which hold only part of it.", "columns": ["fs", "rise_Å", "kinetic_energy_eV", "the_cell's_potential_energy_eV", "pull_back_eV_per_Å", "moment_μB"], "rows": [[5.87, 0.54, 7.7, 0.92, 2.48, 0.0], [12.2, 1.07, 6.48, 2.02, 2.0, 0.0], [17.88, 1.52, 5.75, 2.54, 1.22, 0.0], [25.07, 2.06, 5.24, 2.93, 0.81, 0.0], [31.29, 2.5, 4.89, 3.27, 0.71, 0.0], [39.08, 3.04, 4.48, 3.8, 0.76, 0.0], [47.23, 3.58, 4.11, 4.3, 0.64, 0.0], [54.31, 4.02, 3.81, 4.54, 0.7, 0.0], [63.16, 4.56, 3.47, 4.7, 0.52, 0.11], [70.66, 5.0, 3.25, 4.87, 0.51, 0.15], [79.66, 5.51, 3.02, 5.08, 0.39, 0.2]], "hardest_pull_eV_per_Å": 2.48, "at_a_rise_of_Å": 0.54, "as_F_comes_clear": {"angle_from_the_normal_deg": 3, "kinetic_energy_of_its_sideways_motion_eV": 0.01, "kinetic_energy_of_the_slab_eV": 0.55, "largest_move_of_an_atom_of_the_slab_Å": 0.8}}, "least_energy_of_a_particle_that_could_give_the_kick": {"about": "By the kinematics of one elastic head-on collision, from the r²SCAN threshold. They hold only for one direct hit from behind the atom, as by an electron that has crossed a thin foil, and aren't thresholds for a plasma's ions.", "an_ion_eV": {"He": 14.6, "Ne": 8.4, "Ar": 9.61, "Kr": 13.9, "Xe": 19.0}, "an_electron_keV": 68.2}, "tests_of_the_method": {"The frozen removal energy in r²SCAN on a shifted 2×2 mesh": {"eV": 7.36, "difference_eV": 0.02, "difference_%": 0.3}}, "structure": {"about": "In Å, with atoms counted from 0.", "cell": [[10.179, 0.0, 0.0], [0.0, 10.368, 0.0], [0.0, 0.0, 28.5]], "symbols": ["H", "H", "H", "H", "H", "H", "H", "H", "N", "N", "N", "N", "O", "O", "O", "O", "H", "H", "H", "H", "O", "O", "O", "O", "Hf", "Hf", "Hf", "Hf", "Hf", "Hf", "Hf", "Hf", "O", "O", "O", "O", "O", "O", "O", "O", "O", "O", "O", "O", "Hf", "Hf", "Hf", "Hf", "O", "O", "O", "O", "O", "O", "O", "O", "Hf", "Hf", "Hf", "Hf", "O", "O", "O", "O", "O", "O", "O", "O", "Hf", "Hf", "Hf", "Hf", "O", "O", "O", "O", "N", "N", "H", "F", "H", "H", "O", "O", "O", "O", "Hf", "Hf", "Hf", "Hf", "O", "O", "O", "O", "O", "O", "O", "O", "Hf", "Hf", "Hf", "Hf", "O", "O", "O", "O", "O", "O", "O", "O", "Hf", "Hf", "Hf", "Hf", "O", "O", "O", "O", "N", "N", "H", "H", "H", "H", "F", "H", "F", "H", "H", "H", "H", "F", "H", "H", "H", "F", "F", "H", "H", "H"], "positions": [[9.374, 1.047, 2.0], [4.287, 6.232, 2.0], [9.374, 6.232, 2.001], [4.284, 1.05, 2.001], [3.101, 7.232, 2.486], [8.188, 2.046, 2.488], [8.187, 7.23, 2.488], [3.098, 2.048, 2.49], [3.769, 6.544, 2.813], [8.857, 1.359, 2.814], [8.856, 6.543, 2.814], [3.767, 1.36, 2.815], [9.518, 9.146, 3.258], [4.428, 9.146, 3.258], [4.429, 3.962, 3.258], [9.518, 3.962, 3.258], [0.519, 5.203, 3.366], [5.608, 0.019, 3.366], [0.518, 0.019, 3.366], [5.607, 5.203, 3.37], [1.146, 5.924, 3.638], [1.145, 0.739, 3.639], [6.234, 0.739, 3.64], [6.234, 5.924, 3.642], [2.993, 4.974, 4.156], [8.082, 4.974, 4.157], [8.082, 10.158, 4.157], [2.992, 10.158, 4.157], [10.161, 2.412, 4.382], [5.071, 7.597, 4.382], [5.071, 2.412, 4.382], [10.16, 7.596, 4.382], [1.775, 3.385, 4.637], [1.775, 8.568, 4.637], [6.864, 8.569, 4.637], [6.864, 3.384, 4.637], [3.574, 6.424, 5.47], [8.664, 1.239, 5.47], [8.663, 6.423, 5.471], [3.574, 1.24, 5.471], [4.034, 9.083, 5.764], [4.033, 3.896, 5.766], [5.873, 1.689, 6.313], [0.785, 1.689, 6.313], [7.55, 2.779, 6.639], [2.46, 2.777, 6.649], [4.708, 5.401, 7.097], [4.706, 0.223, 7.105], [6.414, 4.303, 7.346], [1.323, 4.303, 7.351], [3.128, 6.514, 8.039], [8.214, 6.518, 8.057], [8.709, 9.024, 8.318], [8.703, 3.839, 8.301], [0.349, 0.869, 8.971], [5.432, 0.87, 8.983], [2.073, 4.963, 9.252], [2.061, 10.133, 9.251], [4.274, 2.389, 9.718], [9.356, 2.382, 9.674], [5.99, 3.438, 9.968], [0.888, 3.454, 9.966], [2.703, 6.482, 10.612], [2.678, 1.278, 10.661], [8.253, 9.169, 10.889], [3.197, 9.147, 10.861], [4.968, 6.937, 11.615], [4.952, 1.728, 11.651], [6.772, 2.7, 11.875], [6.702, 7.993, 11.842], [8.856, 0.271, 12.371], [3.717, 0.204, 12.294], [7.905, 3.802, 13.327], [5.568, 9.57, 12.587], [2.158, 6.356, 13.111], [7.194, 6.453, 13.178], [13.641, 7.856, 15.73], [4.492, 11.361, 14.398], [6.199, 10.292, 12.891], [9.758, 0.648, 14.134], [14.022, 7.022, 15.264], [8.102, 3.445, 14.239], [-1.055, 14.267, 5.764], [-1.057, 9.079, 5.766], [0.784, 6.873, 6.312], [-4.306, 6.874, 6.313], [2.46, 7.963, 6.639], [-2.629, 7.961, 6.649], [-0.382, 10.585, 7.097], [-0.384, 5.407, 7.105], [1.324, 9.487, 7.346], [-3.766, 9.487, 7.351], [-1.961, 11.698, 8.039], [3.124, 11.702, 8.057], [3.619, 14.208, 8.318], [3.614, 9.023, 8.301], [-4.741, 6.053, 8.972], [0.343, 6.055, 8.983], [-3.016, 10.147, 9.252], [-3.029, 15.318, 9.251], [-0.816, 7.573, 9.719], [4.267, 7.566, 9.675], [0.9, 8.622, 9.969], [-4.202, 8.638, 9.966], [-2.386, 11.666, 10.611], [-2.412, 6.462, 10.661], [3.163, 14.353, 10.888], [-1.892, 14.331, 10.861], [-0.121, 12.122, 11.614], [-0.137, 6.912, 11.651], [1.683, 7.884, 11.876], [1.613, 13.177, 11.841], [3.766, 5.455, 12.371], [-1.372, 5.388, 12.295], [2.816, 8.987, 13.327], [0.479, 14.754, 12.587], [-2.932, 11.54, 13.111], [2.104, 11.637, 13.177], [8.511, 13.018, 15.728], [-0.596, 16.543, 14.399], [-1.016, 17.466, 14.522], [9.15, 13.33, 16.455], [1.11, 15.476, 12.891], [1.37, 11.162, 13.612], [4.667, 5.829, 14.134], [-0.911, 15.948, 15.162], [0.397, 9.407, 12.433], [0.423, 16.631, 14.437], [8.942, 12.207, 15.266], [3.019, 8.632, 14.239], [7.67, 12.689, 16.195], [7.995, -1.459, 13.322], [12.83, 7.563, 16.27], [4.075, 12.286, 14.516], [14.342, 8.17, 16.396], [5.486, 4.223, 12.432], [2.906, 3.724, 13.321], [6.46, 5.977, 13.612], [14.352, 10.769, 15.162], [-4.668, 11.446, 14.436]], "held_atoms": [0, 1, 2, 3, 4, 5, 6, 7, 8, 9, 10, 11, 12, 13, 14, 15, 16, 17, 18, 19, 20, 21, 22, 23, 24, 25, 26, 27, 28, 29, 30, 31, 32, 33, 34, 35, 36, 37, 38, 39], "kicked_atoms": [79], "direction_of_the_kick": [0, 0, 1], "moves_of_over_0.2_Å_by_the_end_of_the_trial_at_8.616_eV": {"F 79": [0.02, -0.12, 5.51], "H 80": [-0.23, 0.03, 0.06], "N 118": [-0.04, 0.23, 0.23], "H 121": [-0.59, 0.32, 0.44], "H 123": [0.42, 0.28, 0.42], "F 126": [-0.07, 0.07, 0.39], "H 128": [0.25, 0.3, 0.65], "H 132": [-0.07, 0.34, 0.03], "H 134": [-0.01, 0.13, -0.19], "H 139": [0.02, -0.2, 0.18]}}, "notes_on_the_results": {"doubts": ["At 8.167 eV much binding remained where the trajectory stopped, 2.68 eV (33% of the kick). That usually means that the fragment still shares charge with the slab, which r²SCAN exaggerates. Any further loss to the slab is neglected.", "At 8.616 eV much binding remained where the trajectory stopped, 2.77 eV (32% of the kick). That usually means that the fragment still shares charge with the slab, which r²SCAN exaggerates. Any further loss to the slab is neglected."]}, "run_times": ["r²SCAN relaxation in VASP (140 atoms): 782 s on 32 vCPUs (Intel Xeon).", "single point in VASP (r²SCAN), 8 runs (139 to 140 atoms): 99 to 780 s each on 32 vCPUs (AMD EPYC, Intel Xeon).", "single points of a free atom or molecule in VASP, in several spin states (r²SCAN) (1 atoms): 45 s on 16 vCPUs (AMD EPYC).", "a leg of a r²SCAN trajectory in VASP, 10 runs (140 atoms): 2,610 to 6,420 s each on 32 vCPUs (AMD EPYC, Intel Xeon).", "single points in VASP (r²SCAN, r²SCAN+rVV10, PBEsol, RPBE), 2 runs (139 to 140 atoms): 431 to 547 s each on 32 vCPUs (AMD EPYC).", "single points of a free atom or molecule in VASP, in several spin states (r²SCAN, r²SCAN+rVV10, PBEsol, RPBE) (1 atoms): 59 s on 16 vCPUs (AMD EPYC).", "r²SCAN single point in VASP, with Bader's charges by critic2 (140 atoms): 158 s on 32 vCPUs (Intel Xeon).", "single points in VASP (r²SCAN, HSE06), 2 runs (139 to 140 atoms): 860 to 1,930 s each on 32 vCPUs (AMD EPYC, Intel Xeon).", "single points of a free atom or molecule in VASP, in several spin states (r²SCAN, HSE06) (1 atoms): 47 s on 16 vCPUs (AMD EPYC)."]}